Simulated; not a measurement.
{"formula": "LaZrGa", "space_group": "P4/nmm", "property": "Bader charges", "method": {"name": "r²SCAN, with Bader's analysis of the density", "program": "our DFT code", "known_error": "In our tests on over 100 crystals, our DFT code's and VASP's mean charges of an element differed by 0.01 e in the median, and by about 0.3 e at most, in perchlorates, where our DFT code's match a calculation with all the electrons."}, "notes": ["A Bader charge is not an oxidation state: in a salt it's usually smaller, and in an alloy it also counts how the atoms share the space.", "Our own script averages the atoms' charges, and gives any maximum of the density on a bond between two like atoms of a non-metal or metalloid to those atoms.", "Electrons between the atoms, as in an electride, count as an atom's unless the density has a maximum there.", "The remaining notes are on the crystal's structure and ground state.", "r²SCAN can give a metal moments that are too large, or that the real one lacks, and can choose the wrong order."], "values": {"mean_charges_e": {"La": 1.12, "Zr": 0.75, "Ga": -1.86}, "mean_basin_volumes_Å3": {"La": 27.7, "Zr": 20.1, "Ga": 31.2}}, "structure": {"origin_choice": 2, "cell": {"a": 4.431, "c": 8.048}, "sites": [["La", "2c", 0.25, 0.25, 0.3514], ["Zr", "2a", 0.75, 0.25, 0], ["Ga", "2c", 0.25, 0.25, 0.7687]], "relaxed_in": "r²SCAN", "starting_structure": "a calculated one from the Alexandria database"}, "ground_state": {"method": "r²SCAN", "program": "our DFT code", "energy_above_hull_meV_per_atom": 66, "magnetic_order": "antiferromagnetic"}, "run_times": {"this_property": ["Our DFT code, r²SCAN single point with Bader charges (12 atoms, 288 k-points, spin-polarised): 43 s on 16 vCPUs (AMD EPYC)."]}}